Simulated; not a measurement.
{"subject": "Diffusion of Y along the (11-21)[1-100] symmetric tilt boundary of Ru (hcp)", "series": ["Solutes and the host's own atoms diffusing along the (11-21)[1-100] symmetric tilt boundary of Ru (hcp), in which the moving element changes", "Diffusion of Y along grain boundaries of Ru (hcp), in which the boundary changes", "Diffusion of Y along the (11-21)[1-100] symmetric tilt boundary of metals, in which the host changes"], "method": "Plane-wave PAW r²SCAN, at a cutoff of 450 eV, with no spin–orbit coupling, zero-point energy, tunnelling or entropy. The periodic cell has 160 sites and one defect, 9.4 Å from its images. Its size is fixed, as are the atoms at its second boundary, 12.9 Å away. The perfect crystal's cell has 96 sites, and meshes that are about as dense. A learned potential proposed the defect's forms and the hops between them, some of several atoms at once, within about 4.5 Å of the boundary. An optimiser of ours then relaxed on r²SCAN's forces the forms that might be lowest, and the forms and saddles of the lowest routes, aiming at 0.03 eV/Å, on 5 k-points and with a Gaussian smearing of 0.25 eV. Those runs had no spin. It passed by those of the host's hops that the potential, corrected by the case's DFT results, put about 0.3 eV or more under their route's top. Hops in which atoms pass from site to site in a ring round the cell were left out. Each relaxed hop was traced from end to end, in steps that move no atom by more than about 1 Å, so a short one may have no points but its ends and its top. No frequencies were calculated. Each energy is a single point on 29 k-points, with a search for lower electronic states, extrapolated from a smearing of 0.15 eV. There the program solves a few k-points and interpolates to the rest, and the search's trials take a coarser mesh. The other methods are such single points on r²SCAN's deciding structures, on 29 k-points, scaled to their own volume of Ru: PBEsol (360 eV, lengths × 0.9954) and RPBE (360 eV, lengths × 1.0116). Lengths, charges and moments are r²SCAN's. A route is a chain of hops that carries Y on without end, at least partly along the named direction, and its migration barrier is its highest point over that defect's lowest form. A guest and its vacancy or extra atom travel together, within about half the cell's width, so routes on which they part are left out. Each activation energy counts from the lowest state in its own cell, so where the boundary binds the mover it can have a higher one than the crystal and still carry more. An activation energy adds the cost of forming that defect from the lowest state of Y in the same cell, with the host's atoms taken from or given to the perfect crystal.", "known_errors": "In random cases without a gap, a second search, twice as hard and on another potential, changed the easiest direction's value by 0.03 eV on average (2% of the mean value), and by over 0.1 eV in 4 of 32, and the other direction's by 0.02 eV on average (1% of the mean value), and by over 0.1 eV in 3 of 32. In tests, mostly of metals' grain boundaries, a new search in a cell of about twice the area changed the easiest direction's value by 0.15 eV on average (8% of the mean value), and by over 0.1 eV in 7 of 12, and the other direction's by 0.13 eV on average (6% of the mean value), and by over 0.1 eV in 3 of 11. One ordered boundary or interface at 0 K isn't a real one, which is more disordered and has many routes.", "lab_check": "This sort missed its lab check, of activation energies in metals. Differences between guests in one metal were off by 0.41 eV, or 148% of their measured size. Differences between metals' self-diffusion were off by 0.50 eV, or 54% of their measured size. Most guests' measurements are of the triple product, which includes segregation, and were compared with the route's top over the guest in the perfect crystal. The median of three of our higher-energy boundaries stood for a polycrystal. Each was taken in its easiest direction, though a real polycrystal needs the harder ones too.", "clean_boundary": {"method": "r²SCAN", "crystal": "hcp", "disorientation_deg": 35.21, "energy_J_m2": 0.995, "excess_volume_A": 0.05, "work_of_separation_J_m2": 6.13, "roomiest_hole_radius_A": 1.89, "roomiest_hole_radius_in_the_bulk_A": 1.89, "repeat_in_coincidence_cells": 1, "found_by": "A search of 2,897 trials on interatomic potentials, ranked by the learned PET-MAD, varied the grains' slide, the boundary's number of atoms and its repeat, at the crystal's composition. r²SCAN relaxed the lowest candidates, and this is the lowest of those that ended soundly, or the simplest that ties with it."}, "in_the_perfect_crystal": [{"defect": "Y on a site", "searched": {"PET-MAD": {"starts": 5, "forms": 1}, "r²SCAN": {"forms": 1}}, "forms": [{"form": "A", "Y": {"neighbours_A": {"Ru": [2.75, 2.75, 2.75, 2.75, 2.75, 2.75, 2.79, 2.79, 2.79, 2.79, 2.79, 2.79]}, "next_atom_beyond_those_A": 3.77, "Voronoi_volume_A3": 15.0, "from_the_nearest_Ru_site_A": 0.0, "Bader_charge_e": 1.47}, "over_the_lowest_form_eV": {"r²SCAN": 0.0}}], "lowest_form_over_the_lowest_state_of_Y_here_eV": {"r²SCAN": 0.0, "PBEsol": 0.0, "RPBE": 0.0}}, {"defect": "Y in place of Ru, with one Ru vacancy", "searched": {"PET-MAD": {"starts": 40, "forms": 9, "paths": 31}, "r²SCAN": {"forms": 4, "paths": 3, "further_tops_looked_at": 1}}, "forms": [{"form": "A", "Y": {"neighbours_A": {"Ru": [2.54, 2.54, 2.54, 2.54]}, "next_atom_beyond_those_A": 3.01, "Voronoi_volume_A3": 18.3, "from_the_nearest_Ru_site_A": 1.24, "Bader_charge_e": 1.47}, "emptiest_Ru_site_before_it_was_emptied": {"neighbours_A": {"Ru": [2.64, 2.64, 2.64, 2.64, 2.64, 2.64, 2.7, 2.7, 2.7, 2.7, 2.7, 2.7]}, "next_atom_beyond_those_A": 3.78, "Voronoi_volume_A3": 13.5}, "nearest_atom_to_that_site_now_A": 1.4, "Y_to_that_A": 1.4, "over_the_lowest_form_eV": {"r²SCAN": 0.0}}, {"form": "B", "Y": {"neighbours_A": {"Ru": [2.64, 2.64, 2.67, 2.69, 2.76, 2.76, 2.92, 2.93, 2.96, 2.97, 3.16]}, "next_atom_beyond_those_A": 3.44, "Voronoi_volume_A3": 17.1, "from_the_nearest_Ru_site_A": 0.42, "Bader_charge_e": 1.5}, "emptiest_Ru_site_before_it_was_emptied": {"neighbours_A": {"Ru": [2.64, 2.64, 2.64, 2.64, 2.64, 2.64, 2.7, 2.7, 2.7, 2.7, 2.7, 2.7]}, "next_atom_beyond_those_A": 3.78, "Voronoi_volume_A3": 13.5}, "nearest_atom_to_that_site_now_A": 2.29, "Y_to_that_A": 2.29, "over_the_lowest_form_eV": {"r²SCAN": 0.1}}, {"form": "C", "Y": {"neighbours_A": {"Ru": [2.74, 2.74, 2.75, 2.75, 2.75, 2.75, 2.79, 2.79, 2.79, 2.8, 2.8, 2.8]}, "next_atom_beyond_those_A": 3.75, "Voronoi_volume_A3": 15.1, "from_the_nearest_Ru_site_A": 0.02, "Bader_charge_e": 1.47}, "emptiest_Ru_site_before_it_was_emptied": {"neighbours_A": {"Ru": [2.64, 2.64, 2.64, 2.64, 2.64, 2.64, 2.7, 2.7, 2.7, 2.7, 2.7, 2.7]}, "next_atom_beyond_those_A": 3.78, "Voronoi_volume_A3": 13.5}, "nearest_atom_to_that_site_now_A": 2.61, "Y_to_that_A": 4.67, "over_the_lowest_form_eV": {"r²SCAN": 0.8}}], "lowest_form_over_the_lowest_state_of_Y_here_eV": {"r²SCAN": 1.98, "PBEsol": 2.15, "RPBE": 1.87}, "main_hops": [{"hop": 1, "between_forms": ["B", "B"], "atoms_that_move_A": [["Y", 1.87]], "Y_at_the_top": {"neighbours_A": {"Ru": [2.51, 2.54, 2.54, 2.58, 2.97, 2.97, 2.97, 2.97]}, "next_atom_beyond_those_A": 3.5, "Voronoi_volume_A3": 18.2, "Bader_charge_e": 1.48}, "top_over_its_two_ends_eV": {"r²SCAN": [0.36, 0.36]}, "top_over_the_lowest_form_eV": {"r²SCAN": 0.46}}, {"hop": 2, "between_forms": ["B", "C"], "atoms_that_move_A": [["Ru", 2.59]], "Ru_at_the_top": {"neighbours_A": {"Ru": [2.4, 2.44, 2.45, 2.56]}, "next_atom_beyond_those_A": 2.82, "Voronoi_volume_A3": 16.8, "Bader_charge_e": 0.0}, "top_over_its_two_ends_eV": {"r²SCAN": [2.23, 1.53]}, "top_over_the_lowest_form_eV": {"r²SCAN": 2.33}}, {"hop": 3, "between_forms": ["B", "one that isn't listed"], "atoms_that_move_A": [["Ru", 2.56]], "Ru_at_the_top": {"neighbours_A": {"Ru": [2.39, 2.44, 2.44, 2.56, 2.78, 2.78, 2.85, 2.85]}, "next_atom_beyond_those_A": 3.27, "Voronoi_volume_A3": 16.6, "Bader_charge_e": -0.0}, "top_over_the_lowest_form_eV": {"r²SCAN": 2.34}}], "lowest_route_in_any_direction": {"hops_in_a_repeat": 6, "repeat_A": 2.7, "highest_hop": 3, "migration_barrier_eV": {"r²SCAN": 2.34, "PBEsol": 2.44, "RPBE": 2.15}}}, {"defect": "Y as an interstitial, or on a site beside an interstitial Ru atom", "not_calculated": "The learned potential put this defect's forms, and any routes that it found, over 1 eV above another's."}], "at_the_boundary": [{"defect": "Y on a site", "searched": {"PET-MAD": {"starts": 23, "forms": 7}, "r²SCAN": {"forms": 4}}, "forms": [{"form": "A", "Y": {"height_A": 1.23, "neighbours_A": {"Ru": [2.64, 2.69, 2.7, 2.71, 2.77, 2.79, 2.81, 2.84, 2.86, 2.87, 2.97, 3.1, 3.24]}, "next_atom_beyond_those_A": 3.8, "Voronoi_volume_A3": 15.4, "from_the_nearest_Ru_site_A": 0.12, "Bader_charge_e": 1.47}, "over_the_lowest_form_eV": {"r²SCAN": 0.0}}, {"form": "B", "Y": {"height_A": 0.61, "neighbours_A": {"Ru": [2.62, 2.69, 2.7, 2.73, 2.76, 2.78, 2.8, 2.81, 2.85, 2.88, 3.0, 3.08, 3.27]}, "next_atom_beyond_those_A": 3.78, "Voronoi_volume_A3": 15.4, "from_the_nearest_Ru_site_A": 0.12, "Bader_charge_e": 1.46}, "over_the_lowest_form_eV": {"r²SCAN": 0.08}}], "lowest_form_over_the_lowest_state_of_Y_here_eV": {"r²SCAN": 0.0, "PBEsol": 0.0, "RPBE": 0.0}}, {"defect": "Y in place of Ru, with one Ru vacancy", "searched": {"PET-MAD": {"starts": 267, "forms": 225, "paths": 1058}, "r²SCAN": {"forms": 21, "paths": 20, "further_tops_looked_at": 25}}, "forms": [{"form": "A", "Y": {"height_A": 0.0, "neighbours_A": {"Ru": [2.58, 2.63, 2.63, 2.85, 2.85, 3.07, 3.07, 3.1, 3.1]}, "next_atom_beyond_those_A": 3.29, "Voronoi_volume_A3": 18.6, "from_the_nearest_Ru_site_A": 1.26, "Bader_charge_e": 1.58}, "emptiest_Ru_site_before_it_was_emptied": {"height_A": 0.72, "neighbours_A": {"Ru": [2.52, 2.57, 2.61, 2.64, 2.65, 2.65, 2.66, 2.67, 2.7, 2.72, 2.99, 3.11]}, "next_atom_beyond_those_A": 3.41, "Voronoi_volume_A3": 13.7}, "nearest_atom_to_that_site_now_A": 1.26, "Y_to_that_A": 1.26, "over_the_lowest_form_eV": {"r²SCAN": 0.0}}, {"form": "B", "Y": {"height_A": 0.93, "neighbours_A": {"Ru": [2.55, 2.59, 2.68, 2.69, 2.82, 3.07, 3.09, 3.2, 3.2]}, "next_atom_beyond_those_A": 3.26, "Voronoi_volume_A3": 18.5, "from_the_nearest_Ru_site_A": 1.21, "Bader_charge_e": 1.53}, "emptiest_Ru_site_before_it_was_emptied": {"height_A": 1.34, "neighbours_A": {"Ru": [2.57, 2.58, 2.58, 2.63, 2.67, 2.67, 2.68, 2.69, 2.69, 2.7, 2.85, 3.11]}, "next_atom_beyond_those_A": 3.41, "Voronoi_volume_A3": 13.7}, "nearest_atom_to_that_site_now_A": 1.37, "Y_to_that_A": 1.37, "over_the_lowest_form_eV": {"r²SCAN": 0.27}}, {"form": "C", "Y": {"height_A": 0.09, "neighbours_A": {"Ru": [2.6, 2.63, 2.68, 2.72, 2.78, 2.83, 2.9, 2.98, 3.05, 3.08, 3.14, 3.35, 3.37]}, "next_atom_beyond_those_A": 3.92, "Voronoi_volume_A3": 17.4, "from_the_nearest_Ru_site_A": 0.44, "Bader_charge_e": 1.49}, "emptiest_Ru_site_before_it_was_emptied": {"height_A": 0.72, "neighbours_A": {"Ru": [2.52, 2.57, 2.61, 2.64, 2.65, 2.65, 2.66, 2.67, 2.7, 2.72, 2.99, 3.11]}, "next_atom_beyond_those_A": 3.41, "Voronoi_volume_A3": 13.7}, "nearest_atom_to_that_site_now_A": 2.21, "Y_to_that_A": 2.21, "over_the_lowest_form_eV": {"r²SCAN": 1.1}}, {"form": "D", "Y": {"height_A": 1.19, "neighbours_A": {"Ru": [2.65, 2.67, 2.69, 2.69, 2.72, 2.83, 2.85, 2.86, 2.9, 3.0, 3.09, 3.19]}, "next_atom_beyond_those_A": 3.79, "Voronoi_volume_A3": 16.4, "from_the_nearest_Ru_site_A": 0.21, "Bader_charge_e": 1.46}, "emptiest_Ru_site_before_it_was_emptied": {"height_A": 0.0, "neighbours_A": {"Ru": [2.58, 2.58, 2.61, 2.61, 2.65, 2.65, 2.71, 2.71, 2.78, 2.78, 2.85, 2.85]}, "next_atom_beyond_those_A": 3.63, "Voronoi_volume_A3": 13.7}, "nearest_atom_to_that_site_now_A": 2.46, "Y_to_that_A": 2.65, "over_the_lowest_form_eV": {"r²SCAN": 1.38}}, {"form": "E", "Y": {"height_A": 0.09, "neighbours_A": {"Ru": [2.6, 2.69, 2.7, 2.73, 2.74, 2.76, 2.76, 2.8, 2.88, 2.97, 3.15]}, "next_atom_beyond_those_A": 3.57, "Voronoi_volume_A3": 16.3, "from_the_nearest_Ru_site_A": 0.2, "Bader_charge_e": 1.44}, "emptiest_Ru_site_before_it_was_emptied": {"height_A": 1.34, "neighbours_A": {"Ru": [2.57, 2.58, 2.58, 2.63, 2.67, 2.67, 2.68, 2.69, 2.69, 2.7, 2.85, 3.11]}, "next_atom_beyond_those_A": 3.41, "Voronoi_volume_A3": 13.7}, "nearest_atom_to_that_site_now_A": 2.48, "Y_to_that_A": 2.65, "over_the_lowest_form_eV": {"r²SCAN": 1.63}}, {"form": "F", "Y": {"height_A": 0.64, "neighbours_A": {"Ru": [2.63, 2.69, 2.72, 2.75, 2.75, 2.76, 2.79, 2.83, 2.84, 2.91, 2.97, 3.03, 3.36]}, "next_atom_beyond_those_A": 3.74, "Voronoi_volume_A3": 15.4, "from_the_nearest_Ru_site_A": 0.1, "Bader_charge_e": 1.47}, "emptiest_Ru_site_before_it_was_emptied": {"height_A": 2.61, "neighbours_A": {"Ru": [2.62, 2.62, 2.64, 2.64, 2.65, 2.66, 2.67, 2.69, 2.7, 2.71, 2.72, 2.73]}, "next_atom_beyond_those_A": 3.72, "Voronoi_volume_A3": 13.4}, "nearest_atom_to_that_site_now_A": 2.45, "Y_to_that_A": 4.53, "over_the_lowest_form_eV": {"r²SCAN": 2.03}}], "lowest_form_over_the_lowest_state_of_Y_here_eV": {"r²SCAN": 0.46, "PBEsol": 0.59, "RPBE": 0.42}, "main_hops": [{"hop": 1, "between_forms": ["D", "E"], "atoms_that_move_A": [["Y", 2.45]], "Y_at_the_top": {"height_A": 0.59, "neighbours_A": {"Ru": [2.42, 2.53, 2.54, 2.61, 2.86]}, "next_atom_beyond_those_A": 3.12, "Voronoi_volume_A3": 18.4, "Bader_charge_e": 1.46}, "top_over_its_two_ends_eV": {"r²SCAN": [0.93, 0.68]}, "top_over_the_lowest_form_eV": {"r²SCAN": 2.31}}, {"hop": 2, "between_forms": ["one that isn't listed", "one that isn't listed"], "atoms_that_move_A": [["Ru", 2.49], ["Y", 0.86]], "Y_at_the_top": {"height_A": 1.67, "neighbours_A": {"Ru": [2.65, 2.75, 2.76, 2.77, 2.77, 2.85, 2.86, 2.92, 2.96, 3.0, 3.04, 3.08, 3.34]}, "next_atom_beyond_those_A": 3.5, "Voronoi_volume_A3": 16.6, "Bader_charge_e": 1.51}, "top_over_the_lowest_form_eV": {"r²SCAN": 2.59}}, {"hop": 3, "between_forms": ["C", "E"], "atoms_that_move_A": [["Ru", 2.74]], "Ru_at_the_top": {"height_A": 1.0, "neighbours_A": {"Ru": [2.35, 2.58, 2.66, 2.7, 2.91, 2.93, 2.95], "Y": [2.62]}, "next_atom_beyond_those_A": 3.15, "Voronoi_volume_A3": 17.2, "Bader_charge_e": -0.13}, "top_over_its_two_ends_eV": {"r²SCAN": [1.54, 1.01]}, "top_over_the_lowest_form_eV": {"r²SCAN": 2.64}}, {"hop": 4, "between_forms": ["C", "C"], "atoms_that_move_A": [["Ru", 2.62]], "Ru_at_the_top": {"height_A": 0.0, "neighbours_A": {"Ru": [2.5, 2.5, 2.52, 2.52, 2.7, 2.7], "Y": [2.65]}, "next_atom_beyond_those_A": 3.34, "Voronoi_volume_A3": 17.1, "Bader_charge_e": -0.1}, "top_over_its_two_ends_eV": {"r²SCAN": [1.57, 1.57]}, "top_over_the_lowest_form_eV": {"r²SCAN": 2.66}}, {"hop": 5, "between_forms": ["F", "B"], "atoms_that_move_A": [["Ru", 2.45], ["Y", 1.17]], "Y_at_the_top": {"height_A": 0.74, "neighbours_A": {"Ru": [2.66, 2.71, 2.73, 2.76, 2.82, 2.85, 2.87, 2.89, 2.93, 2.93, 3.06, 3.1]}, "next_atom_beyond_those_A": 3.52, "Voronoi_volume_A3": 16.5, "Bader_charge_e": 1.52}, "top_over_its_two_ends_eV": {"r²SCAN": [0.65, 2.41]}, "top_over_the_lowest_form_eV": {"r²SCAN": 2.68}}, {"hop": 6, "between_forms": ["one that isn't listed", "one that isn't listed"], "atoms_that_move_A": [["Ru", 2.35]], "Ru_at_the_top": {"height_A": 0.69, "neighbours_A": {"Ru": [2.46, 2.55, 2.55, 2.66, 2.77, 2.79, 2.97, 3.02, 3.04], "Y": [3.1]}, "next_atom_beyond_those_A": 3.49, "Voronoi_volume_A3": 17.2, "Bader_charge_e": -0.02}, "top_over_the_lowest_form_eV": {"r²SCAN": 2.7}}], "lowest_route_along_[1-100]": {"hops_in_a_repeat": 18, "repeat_A": {"[1-100]": 4.68, "[11-2-6]": 0.0}, "highest_hop": 4, "migration_barrier_eV": {"r²SCAN": 2.66, "PBEsol": 2.73, "RPBE": 2.5}}, "lowest_route_along_[11-2-6]": {"hops_in_a_repeat": 14, "repeat_A": {"[1-100]": 2.34, "[11-2-6]": 4.47}, "highest_hop": 6, "migration_barrier_eV": {"r²SCAN": 2.7, "PBEsol": 2.88, "RPBE": 2.53}}}, {"defect": "Y as an interstitial, or on a site beside an interstitial Ru atom", "not_calculated": "The learned potential put this defect's forms, and any routes that it found, over 1 eV above another's."}], "result": {"in the perfect crystal": {"carried_in_r²SCAN_by": "Y in place of Ru, with one Ru vacancy", "activation_energy_eV": {"r²SCAN": 4.32, "PBEsol": 4.59, "RPBE": 4.02}}, "along [1-100]": {"carried_in_r²SCAN_by": "Y in place of Ru, with one Ru vacancy", "activation_energy_eV": {"r²SCAN": 3.12, "PBEsol": 3.32, "RPBE": 2.92}}, "along [11-2-6]": {"carried_in_r²SCAN_by": "Y in place of Ru, with one Ru vacancy", "activation_energy_eV": {"r²SCAN": 3.16, "PBEsol": 3.47, "RPBE": 2.95}}, "segregation_energy_eV_negative_if_bound": {"r²SCAN": -0.76, "PBEsol": -0.78, "RPBE": -0.71}, "easiest_top_over_the_lowest_state_in_the_perfect_crystal_eV": {"r²SCAN": 2.37, "PBEsol": 2.55, "RPBE": 2.21}, "easiest_direction_less_the_perfect_crystal_eV": {"r²SCAN": -1.2, "PBEsol": -1.27, "RPBE": -1.1}, "agreement": "The methods agree on the sign. In r²SCAN, PBEsol and RPBE the activation energy is lower along the boundary. They span 0.17 eV, or 13% of the largest.", "with_the_segregation_energy_counted": {"about": "That difference plus the segregation energy is the change in the activation energy of the flux of Y, while it's dilute and in equilibrium with the perfect crystal. A strongly bound one soon fills its sites, and then gains less.", "easiest_direction_less_the_perfect_crystal_eV": {"r²SCAN": -1.96, "PBEsol": -2.05, "RPBE": -1.81}, "agreement": "The methods agree on the sign. In r²SCAN, PBEsol and RPBE that flux has a lower activation energy along the boundary. They span 0.24 eV, or 12% of the largest."}, "log10_rates": {"about": "The common logarithm of (kT/h) exp(−E/kT), per second, with that activation energy as E. The prefactor is assumed, and entropies and correlation are left out, so it may be off by a few powers of ten.", "at_100_C": {"easiest direction": {"r²SCAN": -29.2, "PBEsol": -31.9, "RPBE": -26.5, "spread": 5.4}, "perfect crystal": {"r²SCAN": -45.5, "PBEsol": -49.1, "RPBE": -41.4, "spread": 7.7}}, "at_400_C": {"easiest direction": {"r²SCAN": -10.2, "PBEsol": -11.7, "RPBE": -8.7, "spread": 3.0}, "perfect crystal": {"r²SCAN": -19.2, "PBEsol": -21.2, "RPBE": -17.0, "spread": 4.2}}}}, "structures": {"of": "Y in place of Ru, with one Ru vacancy, at the boundary, relaxed in r²SCAN", "cell_A": [[9.3673, 0.0, 0.0], [-4.6836, 8.9433, 0.0], [0.0, 0.0, 25.8807]], "boundary_at_z_A": 12.94, "symbols": "Ru Ru Ru Ru Ru Ru Ru Ru Ru Ru Ru Ru Ru Ru Ru Ru Ru Ru Ru Ru Ru Ru Ru Ru Ru Ru Ru Ru Ru Ru Ru Ru Ru Ru Ru Ru Ru Ru Ru Ru Ru Ru Ru Ru Ru Ru Ru Ru Ru Ru Ru Ru Ru Ru Ru Ru Ru Ru Ru Ru Ru Ru Ru Ru Ru Ru Ru Ru Ru Ru Ru Ru Ru Ru Ru Ru Ru Ru Ru Ru Ru Ru Ru Ru Ru Ru Ru Ru Ru Ru Ru Ru Ru Ru Ru Ru Ru Ru Ru Ru Ru Ru Ru Ru Ru Ru Ru Ru Ru Ru Ru Ru Ru Ru Ru Ru Ru Ru Ru Ru Ru Ru Ru Ru Ru Ru Ru Ru Ru Ru Ru Ru Ru Ru Ru Ru Ru Ru Ru Ru Ru Ru Ru Ru Ru Ru Ru Ru Ru Ru Ru Ru Ru Ru Ru Ru Ru Ru Y", "lowest_form_A": [[2.34, 2.52, 0.0], [1.03, 0.38, 0.72], [0.16, 2.82, 1.34], [3.35, 0.81, 1.94], [1.33, 0.81, 23.94], [-0.16, 2.82, 24.54], [3.65, 0.38, 25.16], [0.0, 6.99, 0.0], [-1.31, 4.85, 0.72], [-2.18, 7.29, 1.34], [1.01, 5.28, 1.94], [-1.01, 5.28, 23.94], [-2.5, 7.29, 24.54], [1.31, 4.85, 25.16], [7.02, 2.52, 0.0], [5.72, 0.38, 0.72], [4.84, 2.82, 1.34], [8.03, 0.81, 1.94], [6.02, 0.81, 23.94], [4.53, 2.82, 24.54], [8.33, 0.38, 25.16], [4.68, 6.99, 0.0], [3.38, 4.85, 0.72], [2.5, 7.29, 1.34], [5.69, 5.28, 1.94], [3.68, 5.28, 23.94], [2.18, 7.29, 24.54], [5.99, 4.85, 25.16], [2.49, 3.23, 2.6], [0.96, 1.2, 3.25], [0.17, 3.65, 3.88], [3.29, 1.62, 4.54], [2.5, 4.06, 5.18], [0.94, 2.03, 5.83], [2.49, -0.0, 6.46], [3.27, 2.44, 7.1], [0.14, 0.41, 7.74], [0.92, 2.85, 8.39], [2.49, 0.82, 9.04], [-1.43, 3.27, 9.7], [0.11, 1.26, 10.31], [0.92, 3.67, 11.01], [2.48, 1.66, 11.61], [-0.05, 2.0, 12.92], [1.31, 4.1, 13.66], [2.2, 1.67, 14.27], [-0.85, 3.63, 15.06], [-0.11, 1.21, 15.57], [1.45, 3.26, 16.19], [2.2, 0.82, 16.84], [-0.91, 2.84, 17.5], [-0.14, 0.39, 18.13], [1.41, 2.44, 18.78], [2.19, -0.0, 19.42], [-0.94, 2.03, 20.06], [2.18, 4.07, 20.7], [1.4, 1.62, 21.34], [-0.17, 3.65, 22.0], [3.72, 1.2, 22.63], [2.19, 3.22, 23.28], [0.14, 7.7, 2.6], [-1.38, 5.67, 3.25], [-2.17, 8.12, 3.88], [0.94, 6.09, 4.54], [0.16, 8.53, 5.18], [-1.4, 6.5, 5.83], [0.14, 4.47, 6.47], [0.93, 6.9, 7.1], [-2.2, 4.88, 7.75], [-1.42, 7.32, 8.41], [0.13, 5.27, 9.06], [-3.76, 7.75, 9.68], [-2.23, 5.73, 10.35], [-1.37, 8.13, 10.99], [0.07, 6.07, 11.64], [-3.72, 8.65, 12.17], [-2.34, 6.67, 12.94], [-0.96, 8.65, 13.71], [-0.14, 6.13, 14.28], [-3.31, 8.13, 14.89], [-2.46, 5.73, 15.53], [-0.93, 7.75, 16.2], [-0.13, 5.31, 16.87], [-3.27, 7.32, 17.48], [-2.48, 4.88, 18.13], [-0.94, 6.91, 18.79], [-0.15, 4.47, 19.42], [-3.28, 6.5, 20.05], [-0.16, 8.54, 20.7], [-0.95, 6.1, 21.35], [-2.52, 8.12, 22.0], [1.38, 5.67, 22.64], [-0.15, 7.7, 23.28], [7.17, 3.23, 2.61], [5.64, 1.2, 3.25], [4.85, 3.65, 3.88], [7.97, 1.62, 4.54], [7.18, 4.06, 5.19], [5.62, 2.03, 5.82], [7.18, 0.0, 6.46], [7.95, 2.44, 7.13], [4.83, 0.39, 7.75], [5.59, 2.84, 8.38], [7.17, 0.81, 9.04], [3.24, 3.26, 9.69], [4.79, 1.21, 10.31], [5.53, 3.63, 10.82], [7.15, 1.58, 11.6], [3.37, 4.1, 12.22], [4.73, 2.0, 12.96], [6.9, 1.58, 14.28], [3.76, 3.67, 14.87], [4.57, 1.26, 15.57], [6.11, 3.27, 16.18], [6.88, 0.81, 16.84], [3.76, 2.85, 17.49], [4.54, 0.4, 18.14], [6.1, 2.44, 18.76], [6.88, -0.0, 19.42], [3.74, 2.03, 20.05], [6.86, 4.06, 20.7], [6.08, 1.62, 21.34], [4.51, 3.65, 22.0], [8.41, 1.2, 22.63], [6.88, 3.22, 23.28], [4.83, 7.7, 2.6], [3.3, 5.67, 3.25], [2.51, 8.12, 3.88], [5.63, 6.1, 4.53], [4.84, 8.54, 5.18], [3.28, 6.51, 5.83], [4.83, 4.47, 6.46], [5.62, 6.91, 7.1], [2.48, 4.88, 7.74], [3.26, 7.31, 8.4], [4.81, 5.31, 9.01], [0.92, 7.71, 9.71], [2.46, 5.71, 10.34], [3.31, 8.12, 10.98], [4.82, 6.13, 11.6], [0.98, 8.54, 12.2], [2.34, 6.43, 12.94], [3.7, 8.54, 13.68], [4.61, 6.07, 14.24], [1.37, 8.12, 14.9], [2.22, 5.71, 15.54], [3.76, 7.71, 16.18], [4.55, 5.27, 16.82], [1.42, 7.31, 17.48], [2.2, 4.88, 18.14], [3.75, 6.9, 18.78], [4.54, 4.47, 19.41], [1.4, 6.51, 20.05], [4.52, 8.53, 20.7], [3.74, 6.09, 21.34], [2.17, 8.12, 22.0], [6.06, 5.67, 22.63], [4.54, 7.7, 23.28], [-2.34, 4.08, 12.94]], "top_of_the_easiest_route_A": [[2.34, 2.52, 0.0], [1.03, 0.38, 0.72], [0.16, 2.82, 1.34], [3.35, 0.81, 1.94], [1.33, 0.81, 23.94], [-0.16, 2.82, 24.54], [3.65, 0.38, 25.16], [0.0, 6.99, 0.0], [-1.31, 4.85, 0.72], [-2.18, 7.29, 1.34], [1.01, 5.28, 1.94], [-1.01, 5.28, 23.94], [-2.5, 7.29, 24.54], [1.31, 4.85, 25.16], [7.02, 2.52, 0.0], [5.72, 0.38, 0.72], [4.84, 2.82, 1.34], [8.03, 0.81, 1.94], [6.02, 0.81, 23.94], [4.53, 2.82, 24.54], [8.33, 0.38, 25.16], [4.68, 6.99, 0.0], [3.38, 4.85, 0.72], [2.5, 7.29, 1.34], [5.69, 5.28, 1.94], [3.68, 5.28, 23.94], [2.18, 7.29, 24.54], [5.99, 4.85, 25.16], [2.49, 3.23, 2.6], [0.97, 1.2, 3.24], [0.18, 3.65, 3.88], [3.3, 1.62, 4.53], [2.51, 4.06, 5.18], [0.96, 2.03, 5.82], [2.51, 0.0, 6.46], [3.3, 2.43, 7.1], [0.17, 0.41, 7.74], [0.95, 2.86, 8.39], [2.5, 0.8, 9.05], [-1.38, 3.27, 9.7], [0.16, 1.2, 10.26], [1.01, 3.68, 10.96], [2.53, 1.56, 11.57], [-1.35, 4.21, 12.19], [1.35, 4.21, 13.69], [2.29, 1.67, 14.31], [-1.01, 3.67, 14.92], [-0.17, 1.2, 15.62], [1.38, 3.27, 16.18], [2.18, 0.84, 16.87], [-0.95, 2.85, 17.49], [-0.17, 0.41, 18.14], [1.39, 2.44, 18.79], [2.18, -0.0, 19.43], [-0.96, 2.03, 20.06], [2.17, 4.06, 20.7], [1.38, 1.62, 21.35], [-0.18, 3.65, 22.0], [3.72, 1.2, 22.64], [2.19, 3.23, 23.28], [0.15, 7.7, 2.6], [-1.38, 5.67, 3.25], [-2.16, 8.12, 3.88], [0.96, 6.09, 4.54], [0.17, 8.54, 5.18], [-1.39, 6.5, 5.83], [0.17, 4.47, 6.46], [0.95, 6.91, 7.09], [-2.17, 4.87, 7.76], [-1.4, 7.31, 8.39], [0.16, 5.3, 9.04], [-3.74, 7.72, 9.68], [-2.19, 5.74, 10.31], [-1.36, 8.1, 11.01], [0.23, 6.11, 11.63], [-2.5, 6.56, 12.98], [-1.01, 8.57, 13.65], [-0.24, 6.1, 14.25], [-3.24, 8.14, 15.01], [-2.46, 5.71, 15.58], [-0.93, 7.74, 16.19], [-0.16, 5.29, 16.84], [-3.28, 7.32, 17.49], [-2.51, 4.86, 18.14], [-0.95, 6.91, 18.79], [-0.17, 4.47, 19.42], [-3.3, 6.5, 20.06], [-0.17, 8.53, 20.7], [-0.96, 6.09, 21.34], [-2.52, 8.13, 22.0], [1.38, 5.67, 22.64], [-0.15, 7.7, 23.28], [7.18, 3.23, 2.6], [5.65, 1.2, 3.24], [4.86, 3.65, 3.88], [7.98, 1.62, 4.54], [7.2, 4.07, 5.18], [5.64, 2.04, 5.82], [7.19, -0.0, 6.45], [7.98, 2.44, 7.09], [4.85, 0.41, 7.73], [5.63, 2.85, 8.39], [7.18, 0.84, 9.01], [3.28, 3.24, 9.69], [4.82, 1.24, 10.32], [5.67, 3.69, 10.97], [7.07, 1.68, 11.57], [3.31, 4.07, 12.19], [4.68, 1.98, 12.94], [6.06, 4.06, 13.69], [6.84, 1.56, 14.31], [3.7, 3.68, 14.91], [4.55, 1.24, 15.56], [6.08, 3.24, 16.19], [6.86, 0.79, 16.83], [3.74, 2.85, 17.49], [4.52, 0.41, 18.15], [6.07, 2.43, 18.78], [6.86, -0.0, 19.42], [3.72, 2.04, 20.06], [6.85, 4.06, 20.7], [6.07, 1.62, 21.35], [4.5, 3.65, 22.0], [8.4, 1.2, 22.64], [6.87, 3.23, 23.28], [4.83, 7.7, 2.6], [3.31, 5.67, 3.25], [2.52, 8.13, 3.88], [5.64, 6.1, 4.53], [4.86, 8.53, 5.18], [3.3, 6.5, 5.82], [4.85, 4.47, 6.46], [5.63, 6.92, 7.13], [2.51, 4.87, 7.74], [3.28, 7.32, 8.39], [4.85, 5.28, 9.04], [0.93, 7.74, 9.69], [2.46, 5.71, 10.3], [3.24, 8.14, 10.87], [4.75, 6.07, 11.57], [1.01, 8.58, 12.23], [2.5, 6.56, 12.9], [4.68, 8.16, 12.94], [4.62, 6.07, 14.3], [1.36, 8.1, 14.87], [2.19, 5.74, 15.57], [3.73, 7.72, 16.2], [4.51, 5.28, 16.84], [1.39, 7.31, 17.49], [2.17, 4.87, 18.12], [3.73, 6.92, 18.75], [4.51, 4.47, 19.42], [1.39, 6.5, 20.05], [4.51, 8.53, 20.7], [3.72, 6.09, 21.35], [2.16, 8.12, 22.0], [6.06, 5.67, 22.63], [4.53, 7.7, 23.28], [-0.0, 1.86, 12.94]]}, "run_times": ["search for forms and paths on the learned potential PET-MAD, 17 runs (95 to 160 atoms): 2 to 3,681 s each on 8 vCPUs (AMD EPYC, Intel Xeon).", "search for forms and paths on the learned potential PET-MAD, 2 runs (159 to 161 atoms): 6,051 to 10,057 s each on 16 vCPUs (AMD EPYC).", "force constants on the learned potential PET-MAD, from which DFT's optimiser starts, 16 runs (159 to 160 atoms): 52 to 220 s each on 8 vCPUs (AMD EPYC, Intel Xeon).", "r²SCAN relaxations of forms, paths and saddles in the DFT code, 21 runs (159 to 160 atoms): 23 to 173 s each on one H100.", "r²SCAN single point, with a search for lower electronic states, in the DFT code, 15 runs (159 to 160 atoms): 59 to 73 s each on one H100.", "PBEsol stresses of the perfect crystal, for its lattice, in the DFT code (2 atoms): 13 s on 16 vCPUs (AMD EPYC).", "PBEsol single point, with a search for lower electronic states, in the DFT code, 6 runs (159 to 160 atoms): 28 to 36 s each on one H100.", "RPBE stresses of the perfect crystal, for its lattice, in the DFT code (2 atoms): 13 s on 16 vCPUs (AMD EPYC).", "RPBE single point, with a search for lower electronic states, in the DFT code, 7 runs (159 to 160 atoms): 29 to 44 s each on one H100.", "PBEsol single point, with a search for lower electronic states, in the DFT code (160 atoms): 29 s on one H200.", "r²SCAN relaxations of forms, paths and saddles in the DFT code, 8 runs (95 to 96 atoms): 295 to 1,191 s each on 8 vCPUs (AMD EPYC 9755).", "r²SCAN single point, with a search for lower electronic states, in the DFT code, 8 runs (95 to 96 atoms): 676 to 1,655 s each on 8 vCPUs (AMD EPYC, AMD EPYC 9755).", "PBEsol single point, with a search for lower electronic states, in the DFT code, 5 runs (95 to 96 atoms): 238 to 641 s each on 8 vCPUs (AMD EPYC, AMD EPYC 9755).", "RPBE single point, with a search for lower electronic states, in the DFT code, 5 runs (95 to 96 atoms): 251 to 629 s each on 8 vCPUs (AMD EPYC, AMD EPYC 9755)."]}